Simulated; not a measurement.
{"formula": "Nb3Zn", "space_group": "Pm-3m", "property": "optical response and colour of a metal", "method": {"name": "r²SCAN", "program": "dft", "known_error": "In our tests on 21 metals, its reflectance near 633 nm missed the measured one by 4 percentage points in the median, but by 19 to 28 in copper, TiN and AuAl₂, and in an earlier test by 38 in VN."}, "notes": ["The spectrum is that of independent particles, without local fields or spin–orbit coupling. The free electrons' damping isn't calculated, but taken as 0.1 eV. The transitions between bands are smeared by 0.1 eV, and their lifetimes, which would smooth peaks and dips, are left out.", "A reflectance is a flat surface's at normal incidence, and the colour is that of its mirror reflection in daylight. They and ε are means over polarisations. The film is free-standing and has that mean ε, and the sunlight is AM1.5G. The sphere is far smaller than the wavelength, and a value for a range is a mean over photon energy. The dip is the lowest clear local minimum from 390 to 750 nm, and its place is only rough.", "The lowest plasmon is taken as the first energy at which ε₁ rises through zero with an ε₂ under 2, or under 5 if that zero is sharp. The strongest peak of energy loss can lie far higher. Over 8 eV ε₁ often grazes zero, so the plasmon can be many eV wide, and another zero could have counted. Its energy hasn't been tested against measurement."], "values": {"unscreened_plasma_energy_of_free_electrons_eV": 6.31, "lowest_plasmon_eV": 19.42, "interband_onset_eV": null, "reflectance_percent": {"450 nm": 62, "550 nm": 56, "633 nm": 55, "650 nm": 55}, "permittivity_at_633_nm": {"ε1": 5.6, "ε2": 26}, "dip_in_reflectance": {"wavelength_nm": 660, "reflectance_percent": 55}, "interband_ε2": {"0.5 eV": 36, "0.75 eV": 35, "1 eV": 30, "1.25 eV": 27, "1.5 eV": 25, "2 eV": 27, "3 eV": 21, "5 eV": 7.3}, "colour_CIELAB": {"L*": 80, "a*": 1, "b*": -4, "C*": 4}, "sunlight_absorbed_by_an_opaque_piece_percent": 37, "daylight_through_a_10_nm_film_percent": 15, "absorption_of_a_small_sphere_in_water_um2_per_um3": {"400 to 700 nm": 9.6, "700 to 1350 nm": 4.9}, "mean_interband_ε2_from_800_to_2500_nm": 30}, "structure": {"cell": {"a": 4.08}, "sites": [["Nb", "3c", 0, 0.5, 0.5], ["Zn", "1a", 0, 0, 0]], "relaxed_in": "r²SCAN", "starting_structure": "a calculated one from the Alexandria database"}, "ground_state": {"method": "r²SCAN", "program": "dft", "energy_above_hull_meV_per_atom": 104, "magnetic_order": "none"}, "notes_on_the_results": {"notes": ["The mean ε₁ first rises through zero at 1.48 eV, but with an ε₂ of 26 that is too damped to count as a plasmon. The lowest zero that is sharp, or has little loss, is the plasmon at 19.42 eV.", "Up to 8 eV, the mean ε₂ of the transitions between bands has a local peak of 7.9 at 5.9 eV. It is already over 1 at 0.3 eV, the lowest energy that is looked at, so no onset is given. A clear window, in which it stays under 1 just above the plasmon, is looked for only where the plasmon lies under 5 eV.", "The absorption of a small sphere of it in water has no strong, clear peak between 0.5 and 5 eV, but rises to 64 μm² per μm³ by 5 eV. The sphere's plasmon needs ε₁ near −3.5 and a small ε₂."]}, "run_times": {"this_property": ["r²SCAN single point with independent-particle optics (4 atoms, 864 k-points, 63 bands, k·p interpolation between the k-points): 35 s on 4 vCPUs (Intel Xeon)."]}}